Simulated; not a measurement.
{"subject": "A step of wet etching: the Ge–H bond of Ge(GeH₃)₃–H, attacked in water by HO₂⁻, as an oxidant, with 3 further water molecules", "context": "The cluster is a free molecule that stands for one site of germanium, with no lattice to hold it. The etchant is met in the SC-1 clean. Clusters and etchants are crossed systematically, so this needn't be a workable etch, and one step's rate isn't a film's etch rate.", "cluster_smiles": "[GeH3][Ge:1]([GeH3])([GeH3])[H:2]", "etchant_smiles": "[O-:3][OH:4]", "numbered_atoms": "1 is the centre, 2 leaves it, and 3 or an atom like it attacks, and parts from 4. Protons on N, O, S and halogens are free to move, so the names are of the starting forms.", "total_charge": -1, "method": {"search": "A learned potential (OrbMol-v2), with a correction for the solvent that we fitted to DFT, searched at random for the complexes, intermediates and saddles, with protons passing directly or by way of the other molecules. It kept only paths on which the named etchant breaks the named bond, though a water may bind the centre too, and which leave the cluster's other bonds whole. So an attack by another of the molecules, on another bond or on a capping group may be faster. Most of that search ran on a quicker network that we taught to copy the potential, which then refined the lowest. All structures are closed shells, so no path by way of radicals, or of the solid's own electrons and holes, was searched.", "structures_and_vibrations": "B3LYP-D4 in PySCF, in a C-PCM continuum of water with SMD's radii (but at least 2 Å for metals), then converged the lowest candidates, followed each saddle downhill to both its ends by relaxations in short steps, and gave the vibrations, by differences of its forces. Its basis is def2-SVP on H to F, and def2-TZVP on heavier atoms without the main groups' f functions, with diffuse functions on N, chalcogens and halogens. Every structure, vibration and energy here is from DFT or beyond. ", "energies": "Final energies are single points by PySCF, in the def2-TZVPD basis with density fitting, in SMD's continuum of water at 25 °C, with SMD18's radii for Br and I and at least 2 Å for each metal. Elements past Kr have def2's scalar-relativistic core potentials, and there is no other relativity, no spin–orbit coupling and no counterpoise correction. The second continuum is C-PCM, with 1.2 times the van der Waals radii (1.32 Å for H, and at least 2.4 Å for metals) and no surface tensions. The values in a vacuum are on the same structures. There most ions with two or more negative charges don't bind their last electrons, which only the basis holds in. CCSD(T) is a composite estimate of its basis limit in a vacuum, with ωB97M-V's solvation energy added: Hartree–Fock in quadruple zeta, MP2's correlation extrapolated from triple and quadruple zeta (both by PySCF), and Psi4's DLPNO-CCSD(T) less its local MP2 in triple zeta, with its normal cut-offs, but for a tight one on pairs and looser ones on triples. The bases are jun-cc-pV(n+d)Z for H, B to F and Al to Cl, cc-pwCVnZ for the d block, and aug-cc-pwCVnZ less its highest diffuse shell for the heavier p block, with core potentials from Cu on. The d block's outer cores and the heavier p block's d shells are correlated, and other cores are frozen. On 14 small reactions of ours, the local approximation was 0.014 eV (0.6% of their mean size) from canonical CCSD(T) on average, and at most 0.04 eV (3%), and bound every complex a little too weakly.", "charges_and_bond_orders": "Charges, Wiberg's bond orders (both in intrinsic atomic orbitals) and frontier levels are ωB97M-V's in SMD. Atoms are numbered by their lines in that point's own structure, and angles are in degrees.", "free_energies": "A free energy adds to each method's energy the zero-point and thermal terms of a rigid rotor and harmonic oscillator, with Grimme's free-rotor entropy for soft modes, at 1 mol/L. Each state is the lowest arrangement that was found for it, with no symmetry number or entropy of conformers, so values are for one bond. Changes of conformer and of hydrogen bonds, the moves of protons away from an intermediate's centre or within the reactants' and products' complexes, and a metal's uptake of water are all taken to be fast.", "barriers_and_rates": "The barrier is the largest rise in free energy along the path, from the separate reactants, their complex, or any intermediate that is reached before that rise's top. B3LYP-D4, with estimated thermal terms, judges which minima off the path are so reached. But where such a minimum seemed deep enough to raise the barrier, and its way in lay within about 30 kJ/mol of that top, ωB97M-V at 25 °C settles it for all methods. Every method's barrier is along the path that is lowest by ωB97M-V, which needn't be its own lowest. Rates are Eyring's, with no tunnelling or recrossing. The continuum is that of pure water at 25 °C at every temperature, which is a rough stand-in for a hot or concentrated bath, and its own entropy is counted in the energy. Bringing molecules together costs a gas's entropy here, so a barrier from the separate reactants probably grows too fast with temperature, by roughly 15 kJ/mol in 100 K, and these rates give no reliable activation energy."}, "known_errors": "These calculations missed their check against measurements, in every method. On 31 measured rates of molecules in water, ωB97M-V's barriers are 13 kJ/mol (17%) off on average, which is over a hundredfold in rate. It orders 49 of 53 clearly different pairs of molecules' rates rightly, but its differences are about as far off as the measured ones are large. Against 19 etch rates of Si, Ge and their compounds, each taken as one site's barrier, it's 27 kJ/mol (30%) off, and orders only 16 of 21 clear pairs rightly, so it doesn't predict selectivities. Its 22 activation energies are 30 kJ/mol (51%) too low on average. No molecule tested an oxidation, fluoride's attack on Si, or any bond of Si or Ge but Si–O, and nothing tested HfO₂, ZrO₂, a low-k film or any III–V compound but AlN. For bonds of Ge, ωB97M-V rightly makes SiGe slower than Si in TMAH, but with a barrier 40 kJ/mol (46%) too high. That of Ge in H₂O₂ is 57 (83%) too high, which wrongly makes it slower than Si there, though it really etches far faster. In our oxidations by peroxides, ωB97M-V is on average 14 kJ/mol (about 12% of the barrier) above CCSD(T) at 100 highest saddles whose O–O is over 1.7 Å, by up to 49, but on average level with it at 292 shorter ones. So a barrier with a long O–O is probably too high, and its choice between two mechanisms with unlike O–O lengths is unreliable. The products' complex is the lowest oxidised form that was found, which may lie further steps beyond the last saddle. In our own tests, three new searches in place of the one, with an earlier and less thorough way of following them up, moved 102 barriers by 4 kJ/mol (6%) on average, 13 of them by over 10, and by at most 26. Converging and vibrating the structures again in a triple-zeta basis on every atom moved 21 smaller cases' barriers by 1.2 kJ/mol (1.4%) on average, and by at most 4. The forces leave out the grid's response. Adding it, on a finer grid, moved 34 structures' free energies by 0.3 kJ/mol on average (0.4% of a typical barrier), and by at most 3.", "separate_reactants": {"about": "The zero of every level is the cluster alone at 1 mol/L, and the etchant together with its waters at 1 mol/L, each in the continuum. The etchant's waters are arranged as in a further search, for forms with fewer hydrogen bonds, whose softer vibrations lower the free energy. ", "cluster": {"centre": "Ge2", "centre's_charge": 0.02, "centre's_neighbours": [{"atoms": "Ge2–H8", "group": "H, which leaves", "length_ang": 1.548, "bond_order": 0.96, "charge": -0.07}, {"atoms": "Ge2–Ge1", "group": "GeH₃", "length_ang": 2.437, "bond_order": 0.99, "charge": 0.28, "angle_from_the_leaving_atom": 109}, {"atoms": "Ge2–Ge3", "group": "GeH₃", "length_ang": 2.438, "bond_order": 0.99, "charge": 0.28, "angle_from_the_leaving_atom": 109}, {"atoms": "Ge2–Ge4", "group": "GeH₃", "length_ang": 2.438, "bond_order": 0.99, "charge": 0.28, "angle_from_the_leaving_atom": 109}], "highest_filled_eV": -9.278, "lowest_empty_eV": 1.232}, "etchant_with_its_waters": {"molecules": "HO₂⁻ + 3 H₂O", "highest_filled_eV": -8.871, "imaginary_modes_counted_as_real_per_cm": ["54i"]}}, "mechanism": "oxidation in one step", "lowest_path_found": [{"point": "the reactants' complex", "molecules": "Ge₄H₁₀ + HO₂⁻ + 3 H₂O", "free_energy_at_25_C_kJ_per_mol": {"ωB97M-V": 27.5, "PBE0-D3(BJ)": 28.2, "r²SCAN-D4": 27.7, "LC-ωPBE-D3(BJ)": 28.9, "ωB97M-V in C-PCM": 41.6}, "energy_without_thermal_terms_by_ωB97M-V_kJ_per_mol": -29.7, "centre": "Ge2", "centre's_charge": 0.02, "centre's_neighbours": [{"atoms": "Ge2–H5", "group": "H, which leaves", "length_ang": 1.551, "bond_order": 0.96, "charge": -0.07}, {"atoms": "Ge2–Ge1", "group": "GeH₃", "length_ang": 2.438, "bond_order": 0.99, "charge": 0.28, "angle_from_the_leaving_atom": 107}, {"atoms": "Ge2–Ge3", "group": "GeH₃", "length_ang": 2.437, "bond_order": 0.99, "charge": 0.28, "angle_from_the_leaving_atom": 107}, {"atoms": "Ge2–Ge4", "group": "GeH₃", "length_ang": 2.438, "bond_order": 0.99, "charge": 0.28, "angle_from_the_leaving_atom": 107}], "imaginary_modes_counted_as_real_per_cm": ["10i"]}, {"point": "saddle 1", "what": "Between the two ends of its descents, Ge2–O6 forms, H5–O6 forms, Ge2–H5 breaks and O6–O7 breaks.", "unstable_mode_per_cm": "740i", "that_mode_mostly_changes": ["H5–O6", "Ge2–H5", "O6–O7"], "free_energy_at_25_C_kJ_per_mol": {"ωB97M-V": 141.0, "PBE0-D3(BJ)": 116.1, "r²SCAN-D4": 80.6, "LC-ωPBE-D3(BJ)": 166.3, "ωB97M-V in C-PCM": 148.2}, "energy_without_thermal_terms_by_ωB97M-V_kJ_per_mol": 82.1, "centre": "Ge2", "centre's_charge": 0.04, "centre's_neighbours": [{"atoms": "Ge2–H5", "group": "H, which leaves", "length_ang": 1.658, "bond_order": 0.63, "charge": 0.08}, {"atoms": "Ge2–Ge1", "group": "GeH₃", "length_ang": 2.439, "bond_order": 0.98, "charge": 0.28, "angle_from_the_leaving_atom": 107}, {"atoms": "Ge2–Ge3", "group": "GeH₃", "length_ang": 2.438, "bond_order": 0.98, "charge": 0.28, "angle_from_the_leaving_atom": 110}, {"atoms": "Ge2–Ge4", "group": "GeH₃", "length_ang": 2.441, "bond_order": 0.98, "charge": 0.29, "angle_from_the_leaving_atom": 105}, {"atoms": "Ge2–O6", "group": "O(O)", "length_ang": 2.888, "bond_order": 0.16, "charge": -0.62, "hydrogen_bonds_accepted": 2, "angle_from_the_leaving_atom": 10}], "other_changing_bonds": [{"atoms": "H5–O6", "length_ang": 1.291, "bond_order": 0.32}, {"atoms": "O6–O7", "length_ang": 1.789, "bond_order": 0.63}]}, {"point": "the products' complex", "molecules": "Ge₄H₉O⁻ + 4 H₂O", "free_energy_at_25_C_kJ_per_mol": {"ωB97M-V": -316.4, "PBE0-D3(BJ)": -320.3, "r²SCAN-D4": -322.6, "LC-ωPBE-D3(BJ)": -317.0, "ωB97M-V in C-PCM": -312.3}, "energy_without_thermal_terms_by_ωB97M-V_kJ_per_mol": -391.1, "centre": "Ge2", "centre's_charge": 0.48, "centre's_neighbours": [{"atoms": "Ge2–H5", "group": "H(O), which leaves", "length_ang": 4.264, "bond_order": 0, "charge": 0.38}, {"atoms": "Ge2–Ge1", "group": "GeH₃", "length_ang": 2.451, "bond_order": 0.94, "charge": 0.23}, {"atoms": "Ge2–Ge3", "group": "GeH₃", "length_ang": 2.452, "bond_order": 0.94, "charge": 0.22}, {"atoms": "Ge2–Ge4", "group": "GeH₃", "length_ang": 2.452, "bond_order": 0.94, "charge": 0.23}, {"atoms": "Ge2–O6", "group": "O", "length_ang": 1.789, "bond_order": 0.87, "charge": -0.95, "hydrogen_bonds_accepted": 3}]}], "barrier": {"at_25_C_kJ_per_mol": {"ωB97M-V": 141.0, "PBE0-D3(BJ)": 116.1, "r²SCAN-D4": 80.6, "LC-ωPBE-D3(BJ)": 166.3, "ωB97M-V in C-PCM": 148.2}, "range_over_the_methods_kJ_per_mol": 85.7, "that_range_as_percent_of_ωB97M-V's_barrier": 61, "by_ωB97M-V_it_runs": "from the separate reactants to saddle 1", "its_parts_by_ωB97M-V_kJ_per_mol": {"energy_in_a_vacuum": 46.8, "the_continuum": 35.2, "zero_point_energy": 0.4, "thermal_enthalpy": -0.8, "minus_T_times_entropy": 59.4}, "the_same_rise_by_the_structures'_B3LYP-D4_kJ_per_mol": 111.7}, "rates": [{"celsius": 25, "barrier_by_ωB97M-V_kJ_per_mol": 141.0, "log10_of_the_rate_per_second_with_1_mol_per_L_of_etchant": {"ωB97M-V": -11.9, "PBE0-D3(BJ)": -7.6, "r²SCAN-D4": -1.3, "LC-ωPBE-D3(BJ)": -16.3, "ωB97M-V in C-PCM": -13.2}, "log10_of_the_dilute_rate_constant_from_the_separate_reactants_by_ωB97M-V_L_per_mol_s": -11.9}, {"celsius": 80, "barrier_by_ωB97M-V_kJ_per_mol": 151.7, "log10_of_the_rate_per_second_with_1_mol_per_L_of_etchant": {"ωB97M-V": -9.6, "PBE0-D3(BJ)": -5.9, "r²SCAN-D4": -0.6, "LC-ωPBE-D3(BJ)": -13.3, "ωB97M-V in C-PCM": -10.6}}], "net_reaction": {"about": "That bond's reaction with the neutral reagent, between separate molecules in the continuum with no explicit water, each at 1 mol/L but for water, which is pure. The path's own products may differ from these, as by taking up water. Against eight measured equilibria, ωB97M-V's net reactions are 28 kJ/mol (109%) too favourable for the four in which HF replaces a borate's OH, and 6 (47%) off on average for the rest.", "smiles": "OO + [GeH3][GeH]([GeH3])[GeH3] >> O + [OH][Ge]([GeH3])([GeH3])[GeH3]", "free_energy_at_25_C_kJ_per_mol": {"ωB97M-V": -348.3, "PBE0-D3(BJ)": -343.7, "r²SCAN-D4": -345.5, "LC-ωPBE-D3(BJ)": -348.1, "CCSD(T)": -357.7, "ωB97M-V in C-PCM": -339.7}, "energy_without_thermal_terms_by_ωB97M-V_kJ_per_mol": -363.6}, "starts_in_the_search": 7948, "series": ["Ge–H, with H or GeH₃ on the centre, in which what changes is the number of GeH₃ groups on the centre", "Ge–H, with OH or GeH₃ on the centre, in which what changes is the number of GeH₃ groups on the centre", "Ge–H, with F or GeH₃ on the centre, in which what changes is the number of GeH₃ groups on the centre", "Ge–H, with SiH₃ or GeH₃ on the centre, in which what changes is the number of GeH₃ groups on the centre", "M–H with three M′H₃ groups, in which what changes is the elements M and M′", "Ge(GeH₃)₃–H with each etchant"], "structures_ang": {"the separate cluster": ["Ge -1.952 -0.707 1.010", "Ge -0.328 0.468 -0.377", "Ge 1.312 1.591 1.034", "Ge 0.790 -1.099 -1.873", "H -2.678 0.264 1.966", "H -1.239 -1.776 1.866", "H -3.017 -1.417 0.147", "H -1.069 1.530 -1.226", "H 0.633 2.601 1.985", "H 2.067 0.556 1.895", "H 2.350 2.356 0.183", "H 1.827 -0.380 -2.762", "H 1.528 -2.177 -1.052", "H -0.224 -1.810 -2.795"], "the reactants' complex": ["Ge 2.265 0.343 -0.925", "Ge 0.322 -0.206 -2.291", "Ge -1.323 -1.582 -1.133", "Ge -0.706 1.813 -3.193", "H 0.833 -1.037 -3.496", "O 1.222 0.624 2.806", "O 0.123 -0.008 2.074", "O 0.918 -2.513 1.953", "O -1.731 -0.337 3.915", "O -1.090 2.028 0.922", "H 3.425 0.812 -1.832", "H 1.957 1.488 0.062", "H 2.752 -0.876 -0.117", "H -1.924 -0.865 0.090", "H -0.684 -2.905 -0.655", "H -2.477 -1.942 -2.095", "H -1.905 1.463 -4.102", "H 0.309 2.625 -4.026", "H -1.222 2.724 -2.058", "H 1.798 0.943 2.089", "H 0.549 -2.876 1.134", "H 0.602 -1.556 1.968", "H -1.008 -0.220 3.222", "H -1.499 -1.155 4.377", "H -0.620 1.237 1.332", "H -0.885 1.978 -0.023"], "saddle 1": ["Ge 1.554 -1.232 -2.445", "Ge 0.222 -1.448 -0.413", "Ge 1.597 -1.191 1.584", "Ge -1.019 -3.550 -0.373", "H -0.931 -0.258 -0.473", "O -1.405 0.936 -0.346", "O -2.378 2.437 -0.315", "O -1.238 1.156 2.337", "O 0.970 2.216 -0.461", "O -0.662 3.920 1.169", "H 2.418 -2.496 -2.652", "H 0.641 -1.067 -3.679", "H 2.494 -0.012 -2.368", "H 2.204 0.225 1.661", "H 2.759 -2.208 1.541", "H 0.779 -1.448 2.866", "H -1.904 -3.690 -1.630", "H -1.927 -3.626 0.873", "H -0.041 -4.745 -0.333", "H -2.290 2.641 -1.260", "H -0.994 2.096 2.377", "H -1.312 1.000 1.354", "H 1.585 1.638 0.013", "H 0.101 1.718 -0.444", "H 0.145 3.529 0.780", "H -1.366 3.459 0.638"], "the products' complex": ["Ge 2.207 0.991 -1.961", "Ge 0.690 0.595 -0.077", "Ge -1.009 2.361 0.017", "Ge 1.957 0.558 2.022", "H -3.271 -0.956 0.224", "O -0.119 -0.985 -0.296", "O -3.530 -1.127 1.158", "O 1.309 -2.697 -1.665", "O -2.457 -0.769 -1.412", "O -0.965 -1.910 1.985", "H 2.978 2.321 -1.798", "H 1.437 1.057 -3.300", "H 3.253 -0.143 -2.086", "H -1.980 2.143 1.200", "H -1.857 2.394 -1.277", "H -0.365 3.756 0.189", "H 3.030 -0.555 2.014", "H 1.028 0.294 3.232", "H 2.679 1.902 2.274", "H -2.680 -1.406 1.569", "H 2.113 -2.215 -1.910", "H 0.768 -2.025 -1.132", "H -2.528 0.145 -1.725", "H -1.521 -0.834 -1.011", "H -0.567 -1.343 2.663", "H -0.598 -1.553 1.103"]}, "run_times": ["search by a learned potential (OrbMol-v2) plus a model of solvation (26 atoms): 728 s on 32 vCPUs (AMD EPYC).", "convergence of saddles, with the descents to their ends, by B3LYP-D4 in C-PCM water, in PySCF (26 atoms): 1,680 s on 16 vCPUs (AMD EPYC).", "relaxation of the lowest candidates by B3LYP-D4 in C-PCM water, in PySCF, 2 runs (26 atoms): 607 to 796 s each on 16 vCPUs (Intel Xeon).", "vibrations by B3LYP-D4 in C-PCM water, in PySCF, 3 runs (26 atoms): 686 to 946 s each on 32 vCPUs (AMD EPYC, Intel Xeon).", "search by a learned potential (OrbMol-v2) plus a model of solvation, 3 runs (12 to 15 atoms): 23 to 329 s each on 16 vCPUs (AMD EPYC).", "relaxation of the lowest candidates by B3LYP-D4 in C-PCM water, in PySCF, 2 runs (14 to 15 atoms): 34 to 80 s each on 8 vCPUs (AMD EPYC, Intel Xeon).", "vibrations by B3LYP-D4 in C-PCM water, in PySCF, 2 runs (14 to 15 atoms): 192 to 257 s each on 16 vCPUs (AMD EPYC).", "relaxation of the lowest candidates by B3LYP-D4 in C-PCM water, in PySCF, 3 runs (3 to 12 atoms): 17 to 139 s each on 4 vCPUs (AMD EPYC).", "vibrations by B3LYP-D4 in C-PCM water, in PySCF, 3 runs (3 to 12 atoms): 7 to 170 s each on 4 vCPUs (AMD EPYC).", "search by a learned potential (OrbMol-v2) plus a model of solvation, 2 runs (3 to 4 atoms): 10 to 60 s each on 4 vCPUs (AMD EPYC).", "def2-TZVPD single points in PySCF, in four functionals in SMD water, and in ωB97M-V also in C-PCM and a vacuum, 3 runs (26 atoms): 557 to 673 s each on 8 vCPUs (AMD EPYC).", "def2-TZVPD single points in PySCF, in four functionals in SMD water, and in ωB97M-V also in C-PCM and a vacuum, 5 runs (3 to 15 atoms): 18 to 275 s each on 4 vCPUs (AMD EPYC, Intel Xeon)."]}